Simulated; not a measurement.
{"formula": "BiSCl", "space_group": "Pnma", "property": "relaxed structure and ground state", "method": {"name": "BLYP", "program": "dft", "in_general": "The crystal is relaxed with density functional theory in a plane-wave PAW code, using BLYP, a GGA functional, with spin. DFT starts from a learned potential's guess (PET-MAD or PET-OMat) where that lies near the starting structure, and from the starting structure too where the guess goes far. A few collinear magnetic orders are tried wherever a moment survives, and the relaxation keeps the starting symmetry unless such an order lowers it. All this is at 0 K, for perfectly ordered crystals, without zero-point energy, spin–orbit coupling, a Hubbard U or long-range dispersion forces.", "caveats": ["Spin–orbit coupling, which is left out, may narrow this gap. In our tests on 266 insulators with bismuth, pooled over methods from PBE and r²SCAN to hybrids and G₀W₀, it took 0.45 eV off the gap in the median, and up to 1.7."]}, "caution": "Some of these results are doubtful; see the notes after them.", "values": {"volume_Å3_per_atom": 36.73, "density_g_per_cm3": 4.17, "formation_energy_eV_per_atom": -0.66, "band_gap_eV": 1.82, "least_direct_gap_eV": 1.82, "magnetic_order": "none"}, "structure": {"cell": {"a": 8.066, "b": 4.114, "c": 13.281}, "sites": [["Bi", "4c", 0.0492, 0.25, 0.1249], ["S", "4c", 0.3095, 0.25, 0.5106], ["Cl", "4c", 0.1437, 0.25, 0.7696]], "relaxed_in": "BLYP", "starting_structure": "a measured one from the Crystallography Open Database", "before_relaxation": {"space_group": "Pnma", "cell": {"a": 7.751, "b": 3.995, "c": 9.992}, "sites": [["Bi", "4c", 0.1397, 0.25, 0.1323], ["S", "4c", 0.3214, 0.25, 0.4514], ["Cl", "4c", 0.0194, 0.25, 0.6927]]}}, "measured": ["The calculation began from the structure of COD 8103601 (Voutsas and Rentzeperis, Zeitschrift für Kristallographie 152, 109, 1980)."], "notes_on_the_results": {"notes": ["Relaxed BiSCl: space group Pnma, 12 atoms in the primitive cell, 36.73 Å³ per atom, 4.17 g/cm³", "Neighbours: Bi has 3 S (1 at 2.64 and 2 at 2.80 Å) and 2 Cl at 2.94 Å. S has 3 Bi (1 at 2.64 and 2 at 2.80 Å). Cl has 2 Bi at 2.94 Å (89° apart). The shortest Bi–Bi distance is 3.98 Å.", "The strongest bonds, judged by their lengths, form chains, and the shortest contact between those is S–Cl at 3.69 Å.", "DFT ends in this structure from a learned potential's guess, which lay near the starting structure.", "Formation energy: −0.660 eV per atom, from rhombohedral Bi (space group R-3m), orthorhombic S₈ (space group Fddd) and Cl₂ molecules.", "Magnetism: no moments survive from a start with parallel spins.", "Band gap (BLYP): 1.82 eV, direct, at Γ. Spin–orbit coupling, which is left out, may narrow this gap. In our tests on 266 insulators with bismuth, pooled over methods from PBE and r²SCAN to hybrids and G₀W₀, it took 0.45 eV off the gap in the median, and up to 1.7."], "on_the_method": {"caveats": ["Its layers, chains or molecules are all but unbound in this functional, so its volume probably depends on where the relaxation stopped."]}}, "run_times": {"this_calculation": ["BLYP single point (12 atoms, 36 k-points, spin-polarised): 7 s on 4 vCPUs (AMD EPYC).", "BLYP relaxation, 2 runs (12 atoms): 8 s (30 k-points, 3 steps) and 22 s (36 k-points, 13 steps) on 4 vCPUs (AMD EPYC).", "BLYP relaxation (12 atoms, 135 k-points, 2 steps): 5 s on 16 vCPUs (AMD EPYC).", "BLYP single point with band energies, 2 runs (12 atoms, 30 k-points): 6 s (bands at 4 k-points) and 11 s (bands at 48 k-points) on 4 vCPUs (AMD EPYC).", "Together these used 4.9 vCPU-minutes."]}}